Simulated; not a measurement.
{"formula": "Na3TiIr3S8", "space_group": "R-3m", "property": "electric field gradients and quadrupole couplings", "method": {"name": "r²SCAN", "program": "dft", "known_error": "These runs use's own PAW data, which differ from the ground state's."}, "notes": ["The gradients are for atoms at rest. Vzz is the tensor's principal value of largest size. A coupling is the size of eQVzz/h, for the isotope's tabulated quadrupole moment Q (Stone, IAEA, INDC(NDS)-0833, 2021). A site's number counts its element's sites in the structure's order.", "Spin–orbit coupling is left out, which can move the gradients at and beside Ir. In our tests it moved some heavy elements' by next to nothing, and Bi's in Bi₂Se₃ by over half."], "caution": "The crystal's structure or ground state is in some doubt; see the notes after the results.", "values": {"sites": {"Na": {"Vzz_1e21_V_per_m2": 0.3, "asymmetry": 0.26, "isotope": "23Na", "quadrupole_coupling_size_MHz": 0.762, "highest_NQR_line_MHz": 0.386}, "Ti": {"Vzz_1e21_V_per_m2": 0.56, "asymmetry": 0.0, "isotope": "49Ti", "quadrupole_coupling_size_MHz": 3.33, "highest_NQR_line_MHz": 0.713}, "Ir": {"Vzz_1e21_V_per_m2": -11.7, "asymmetry": 0.13, "Vzz_axis": "at 37° to its shortest bond (to S)", "isotope": "191Ir", "quadrupole_coupling_size_MHz": 231, "highest_NQR_line_MHz": 116}, "S1": {"Vzz_1e21_V_per_m2": -4.4, "asymmetry": 0.0, "isotope": "33S", "quadrupole_coupling_size_MHz": 7.38, "highest_NQR_line_MHz": 3.69}, "S2": {"Vzz_1e21_V_per_m2": -9.06, "asymmetry": 0.39, "isotope": "33S", "quadrupole_coupling_size_MHz": 15.2, "highest_NQR_line_MHz": 7.79}}}, "structure": {"cell": {"a": 7.112, "c": 19.48}, "sites": [["Na", "9d", 0.5, 0, 0.5], ["Ti", "3a", 0, 0, 0], ["Ir", "9e", 0.5, 0, 0], ["S", "6c", 0, 0, 0.2717], ["S", "18h", 0.1626, 0.8374, 0.6002]], "relaxed_in": "r²SCAN", "starting_structure": "a calculated one from the Alexandria database"}, "ground_state": {"method": "r²SCAN", "program": "dft", "energy_above_hull_meV_per_atom": 58, "magnetic_order": "none"}, "notes_on_the_results": {"notes": ["Among the atoms of Ir, Vzz lies along 3 different directions.", "By Löwdin's projections in the DFT code, Ir's d orbitals hold 7.84 electrons, and dxy + dx²−y² − (dxz + dyz)/2 − dz² is +0.02, with z along the axis of Vzz. These counts move charge from anions to cations, so they compare only between sites with like neighbours, and to about 0.03 electron. A positive imbalance makes Vzz more positive, but uneven p orbitals, which aren't counted, often outweigh it.", "The gradient at Ir is less sure than the known error says.", "The remaining notes are on the crystal's structure and ground state.", "In r²SCAN, a gap as narrow as this crystal's is often half the real one, or less."]}, "run_times": {"this_property": ["r²SCAN single point with electric field gradients (15 atoms, 162 k-points): 24 s on 4 vCPUs (Intel Xeon).", "r²SCAN single point (15 atoms, 162 k-points): 21 s on 4 vCPUs (Intel Xeon).", "Together these used 3.0 vCPU-minutes."]}}